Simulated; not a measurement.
{"formula": "Sc4MgZnGa2", "space_group": "R-3m", "property": "plasma frequency and Fermi velocity", "method": {"name": "r²SCAN", "program": "The DFT code and BoltzTraP2 26.3.1", "known_error": "In our tests on 28 metals, its plasma frequencies missed the measured ones by 13% in the median and were mostly too high, most of all in the magnets Fe and FeSn, at 1.7 and 2.6 times the measured."}, "notes": ["BoltzTraP2 interpolated the bands from 1030 irreducible k-points. The sums over the Fermi surface are at 300 K, without spin–orbit coupling. The plasma frequency is Drude's, unscreened. All electrons are taken to have one mean free path λ, which isn't calculated. Correlations that make electrons heavier are left out."], "values": {"plasma_frequency_eV": 2.65, "rms_fermi_velocity_1e5_m_per_s": 2.84, "resistivity_times_mean_free_path_1e-16_ohm_m2": 22.5, "lowest_plasma_frequency_eV": 2.55, "highest_plasma_frequency_eV": 2.83, "resistivity_times_mean_free_path_along_best_axis_1e-16_ohm_m2": 20.9, "resistivity_times_mean_free_path_along_worst_axis_1e-16_ohm_m2": 23.3}, "structure": {"cell": {"a": 4.776, "c": 23.456}, "sites": [["Sc", "6c", 0, 0, 0.1303], ["Sc", "6c", 0, 0, 0.3812], ["Mg", "3a", 0, 0, 0], ["Zn", "3b", 0, 0, 0.5], ["Ga", "6c", 0, 0, 0.2564]], "relaxed_in": "r²SCAN", "starting_structure": "a calculated one from the Alexandria database"}, "ground_state": {"method": "r²SCAN", "program": "dft", "energy_above_hull_meV_per_atom": 27, "magnetic_order": "none"}, "notes_on_the_results": {"notes": ["The plasma frequency is 2.55 eV in the ab plane and 2.83 along c, with a root mean square of 2.65. On their own k-mesh, these sums have 0.64 states per eV and atom at the Fermi level.", "The resistivity times λ is 23.3 × 10⁻¹⁶ Ω m² in the ab plane and 20.9 along c, with a harmonic mean of 22.5."]}, "run_times": {"this_property": ["r²SCAN single point with band energies, 2 runs (8 atoms, 256 k-points): 12 s (bands at 58 k-points) and 17 s (bands at 144 k-points) on 4 vCPUs (AMD EPYC).", "r²SCAN single point with band energies, 5 runs (8 atoms, 256 k-points): from 9 s (bands at 320 k-points) to 16 s (bands at 1,030 k-points) on 16 vCPUs (AMD EPYC), summing to 57 s.", "BoltzTraP2, band interpolation and Boltzmann transport, 4 runs (8 atoms, 5 bands): from 3 s (58 irreducible k-points) to 7 s (1,030 irreducible k-points) on 4 vCPUs (AMD EPYC), summing to 18 s.", "Together these used 18 vCPU-minutes."]}}